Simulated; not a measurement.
{"formula": "Sc3PtAu2In3", "space_group": "P-62m", "property": "Bader charges", "method": {"name": "r²SCAN, with Bader's analysis of the density", "program": "our DFT code", "known_error": "In our tests on over 100 crystals, our DFT code's and VASP's mean charges of an element differed by 0.01 e in the median, and by about 0.3 e at most, in perchlorates, where our DFT code's match a calculation with all the electrons."}, "notes": ["A Bader charge is not an oxidation state: in a salt it's usually smaller, and in an alloy it also counts how the atoms share the space.", "Our own script averages the atoms' charges, and gives any maximum of the density on a bond between two like atoms of a non-metal or metalloid to those atoms.", "Electrons between the atoms, as in an electride, count as an atom's unless the density has a maximum there.", "The values leave out spin–orbit coupling."], "structure": {"cell": {"a": 7.607, "c": 3.6}, "sites": [["Sc", "3f", 0.3909, 0, 0], ["Pt", "1a", 0, 0, 0], ["Au", "2d", "1/3", "2/3", 0.5], ["In", "3g", 0.7302, 0, 0.5]], "relaxed_in": "r²SCAN", "starting_structure": "a calculated one from the Open Quantum Materials Database"}, "values": {"mean_charges_e": {"Sc": 1.62, "Pt": -1.65, "Au": -1.76, "In": 0.11}, "mean_basin_volumes_Å3": {"Sc": 11.7, "Pt": 24.8, "Au": 28.8, "In": 20.9}}, "ground_state": {"method": "r²SCAN", "program": "our DFT code", "energy_above_hull_meV_per_atom": 0, "magnetic_order": "none"}, "run_times": {"this_property": ["Our DFT code, r²SCAN single point with Bader charges (9 atoms, 686 k-points): 40 s on 4 vCPUs (AMD EPYC)."]}}